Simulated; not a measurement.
{"formula": "Mg3Zn2Ga2", "space_group": "Immm", "property": "orbital make-up of the electronic states", "method": {"name": "r²SCAN, with Löwdin's projections of the states", "program": "our DFT code", "known_error": "In our tests on 61 crystals, our DFT code and VASP agreed within 0.05 eV on a centre and 1 point on a share nine times in ten, but another choice of orbitals often changes a share by 10 to 60% of itself, and typically moves a centre by 0.1 eV, or by 0.3 for an early metal's d and 0.7 for a metal's p."}, "notes": ["Our DFT code projects the states on free atoms' orbitals, made orthogonal by Löwdin's method, and our own script averages over energy, so counts and shares are approximate.", "A shell's centre is the mean energy of the middle 80% of its filled states, over all its element's atoms, and its marks are the means around their 10% and 90% points. Its count includes its share of the bonds, so a formally empty shell has one too.", "In our tests against measurement (in arXiv:1505.05245 and arXiv:2007.11150), r²SCAN put the d states of Zn and Cd 1.6 to 3.2 eV too high.", "Energies are from the Fermi level, and states are counted down to −17 eV. A shell may have gaps between its marks, so its centre is a mean and needn't be a level. Weight in a distant band can pull a mark far out, and the centre too.", "Densities of states are of both spins, and are converged to about 5%, except beside narrow peaks and in dips. Those at the Fermi level are averaged over about 0.1 eV, so beside a steep edge they take in its tail."], "caution": "Some of these results are doubtful; see the notes after them.", "values": {"filled_shells": {"Zn 3d": {"electrons_per_atom": 10.0, "centre_eV": -7.85, "lower_mark_eV": -8.3, "upper_mark_eV": -7.5}, "Ga 4s": {"electrons_per_atom": 1.6, "centre_eV": -6.57, "lower_mark_eV": -9.1, "upper_mark_eV": -2.3}, "Ga 4p": {"electrons_per_atom": 3.5, "centre_eV": -2.91, "lower_mark_eV": -6.7, "upper_mark_eV": -0.6}}, "states_at_the_fermi_level_per_eV_per_atom": 0.27, "mean_states_per_eV_per_atom_in_ranges_from_the_fermi_level": {"−1.5 to 0 eV": 0.3, "−0.3 to 0 eV": 0.28, "0 to 0.3 eV": 0.28, "0 to 1.5 eV": 0.3}, "shares_at_the_fermi_level_percent": {"Ga 4p": 45, "Ga 4s": 6, "Zn 3d": 1, "the rest": 49}, "states_at_the_fermi_level_per_eV_per_atom_of_its_element": {"Zn 3d": 0.008, "Ga 4s": 0.053, "Ga 4p": 0.42}}, "structure": {"cell": {"a": 3.329, "b": 4.269, "c": 17.752}, "sites": [["Mg", "2a", 0, 0, 0], ["Mg", "4j", 0.5, 0, 0.301], ["Zn", "4i", 0, 0, 0.4318], ["Ga", "4j", 0.5, 0, 0.1432]], "relaxed_in": "r²SCAN", "starting_structure": "a calculated one from the Alexandria database"}, "ground_state": {"method": "r²SCAN", "program": "our DFT code", "energy_above_hull_meV_per_atom": 43, "magnetic_order": "none"}, "notes_on_the_results": {"notes": ["Within 1.5 eV of the Fermi level the density of states, per eV and atom and averaged over about 0.1 eV, is highest (0.34) at −1.40 eV. Within 1.5 eV of the Fermi level it is lowest (0.27) at the Fermi level.", "The rest of the states lies in shells that aren't named, such as most elements' outer s, or in no orbital, as between the atoms. At the Fermi level it is so large that the named shells are a poor description. Most metals' empty p shells aren't projected on, so their neighbours' counts and shares take in part of that weight."]}, "run_times": {"this_property": ["Our DFT code, r²SCAN single point with density of states (7 atoms, 11×11×11 k-mesh, 20×20×20 k-mesh for the density of states): 21 s on 16 vCPUs (AMD EPYC)."]}}